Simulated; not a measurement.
{"formula": "Hf2ZrNi4As4", "space_group": "Pm", "property": "plasma frequency and Fermi velocity", "method": {"name": "r²SCAN", "program": "The DFT code and BoltzTraP2 26.3.1", "known_error": "In our tests on 28 metals, its plasma frequencies missed the measured ones by 13% in the median and were mostly too high, most of all in the magnets Fe and FeSn, at 1.7 and 2.6 times the measured."}, "notes": ["BoltzTraP2 interpolated the bands from 819 irreducible k-points. The sums over the Fermi surface are at 300 K, without spin–orbit coupling. The plasma frequency is Drude's, unscreened. All electrons are taken to have one mean free path λ, which isn't calculated. Correlations that make electrons heavier are left out."], "caution": "Some of these results are doubtful; see the notes after them.", "values": {"plasma_frequency_eV": 1.08, "rms_fermi_velocity_1e5_m_per_s": 2.23, "resistivity_times_mean_free_path_1e-16_ohm_m2": 102, "lowest_plasma_frequency_eV": 0.82, "highest_plasma_frequency_eV": 1.25, "resistivity_times_mean_free_path_along_best_axis_1e-16_ohm_m2": 74.6, "resistivity_times_mean_free_path_along_worst_axis_1e-16_ohm_m2": 164}, "structure": {"cell": {"a": 6.402, "b": 3.797, "c": 7.19, "beta": 90.05}, "sites": [["Hf", "1a", 0, 0, 0], ["Hf", "1b", 0.4571, 0.5, 0.5131], ["Zr", "1a", 0.5084, 0, 0.1347], ["Ni", "1a", 0.1224, 0, 0.3795], ["Ni", "1a", 0.5989, 0, 0.7594], ["Ni", "1b", 0.3431, 0.5, 0.8802], ["Ni", "1b", 0.8311, 0.5, 0.2628], ["As", "1a", 0.2167, 0, 0.6964], ["As", "1a", 0.7546, 0, 0.4534], ["As", "1b", 0.2096, 0.5, 0.2], ["As", "1b", 0.723, 0.5, 0.9226]], "relaxed_in": "r²SCAN", "starting_structure": "a calculated one from the Open Quantum Materials Database"}, "ground_state": {"method": "r²SCAN", "program": "dft", "energy_above_hull_meV_per_atom": 20, "magnetic_order": "none"}, "notes_on_the_results": {"notes": ["The plasma frequency is 1.25 eV along b, 1.11 at 18° from [10−1] and 0.82 at 24° from the normal to the bc plane, with a root mean square of 1.08. On their own k-mesh, these sums have 0.14 states per eV and atom at the Fermi level.", "The resistivity times λ is 74.6 × 10⁻¹⁶ Ω m² along b, 100 at 17° from [10−1] and 164 at 24° from [101], with a harmonic mean of 102.", "In this method it has few carriers, whose number rests on a slight overlap of the bands, so these figures are only rough."]}, "run_times": {"this_property": ["r²SCAN single point with band energies, 5 runs (11 atoms, 252 k-points): from 18 s (bands at 124 k-points) to 61 s (bands at 819 k-points) on 16 vCPUs (AMD EPYC), summing to 3.3 min.", "BoltzTraP2, band interpolation and Boltzmann transport, 3 runs (11 atoms, 4 bands): from 2 s (124 irreducible k-points) to 4 s (819 irreducible k-points) on 4 vCPUs (Intel Xeon), summing to 8 s.", "Together these used 54 vCPU-minutes."]}}